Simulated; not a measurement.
{"formula": "NbRh3", "space_group": "Pm-3m", "property": "the elastic constants, and the bulk, shear and Young's moduli", "method": {"name": "small strains, starting from the crystal as relaxed in OFR2", "program": "VASP 6.6.1", "run_in": "OFR2", "as_run": ["VASP strained the relaxed crystal, in OFR2."], "in_general": "The cell is strained slightly along each independent direction, its atoms are relaxed, and the elastic constants are read from the stresses, in the ground state's own method and magnetic order. The moduli are Hill's means for a dense polycrystal at 0 K. They say how a perfect crystal gives at first, and nothing of when it yields or breaks. Our DFT code, VASP or ABINIT gives the forces and stresses, and our own scripts fit the constants to them. Outside our DFT code they also relax the atoms, and they correct VASP's stress for its cutoff."}, "notes": ["VASP strained the relaxed crystal, in OFR2."], "structure": {"cell": {"a": 3.854}, "sites": [["Nb", "1a", 0, 0, 0], ["Rh", "3c", 0, 0.5, 0.5]], "relaxed_in": "OFR2", "starting_structure": "a measured one from the Crystallography Open Database"}, "values": {"bulk_modulus_in_GPa": 279, "shear_modulus_in_GPa": 161, "Young's_modulus_in_GPa": 405}, "notes_on_the_results": {"notes": ["Elastic constants in GPa (atoms relaxed under strains of about 2%): C₁₁ = 439, C₁₂ = 199, C₄₄ = 196.", "A polycrystal, by Hill's mean: bulk modulus 279 GPa, shear modulus 161 GPa, Young's modulus 405 GPa, Poisson's ratio 0.26."]}, "run_times": {"this_calculation": ["The learned potential PET-OMat, finite-difference Hessian to precondition DFT's relaxation, 2 runs (4 atoms): 1 s each on 4 vCPUs (AMD EPYC).", "VASP, OFR2 relaxation in a fixed cell for the elastic constants, 2 runs (4 atoms, 19×19×19 k-mesh, 1 step): 9.3 to 18 min each on 32 vCPUs.", "Together these used 15 vCPU-hours."]}}